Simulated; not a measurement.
{"step": "Hf(NH3)Cp2Cl2* → Hf(HCl)(NH2)Cp2Cl*", "abbreviations": {"Cp": "cyclopentadienyl, C5H5"}, "face": "HfN(100)", "about": "Part of a network of reactions for the thermal atomic layer deposition of HfN on itself. The slab was cut from the crystal at rev-vdW-DF2's lattice (a = 4.529 Å), and is 6.9 Å thick, with its lowest 50% of atoms held and Hf and N outermost. In rev-vdW-DF2 it had the lowest surface energy of 6 endings with the film's own formula, of 6 low-index faces that aren't polar, each in its smallest cell. In rev-vdW-DF2's tests of this slab with Cl, CO and an adatom, a finer k-mesh than the energies' moved an energy of adsorption by up to 0.02 eV (1.1%), a wider cell (where the site was the same) by 0.01 eV (0.6%), and more held layers by 0.07 eV (3.0%), where the percentages are of those energies' mean size. Its low work function can bring the program's warning of density in the vacuum, but 7.5 Å more vacuum moved the energies of NH₃, NH₂ and Br by at most 0.001 eV (0.1% of their binding). Vibrations are taken on a rigid slab, so by the reduced mass the stretch of a bond to one of its N, other than H's, can be a quarter or more too low.", "method": "Plane-wave PAW DFT in our DFT code. rev-vdW-DF2 made the structures and vibrations, from starts that learned potentials proposed, and r²SCAN+rVV10, optB88-vdW and RPBE are single points on those structures. optB88-vdW is close kin to rev-vdW-DF2, so their agreement shows little, and RPBE has no dispersion, so it binds large fragments too weakly. A star marks what is adsorbed. Each fragment is alone in its cell on a clean face, where a film that grows is crowded and rough. Energies are electronic, with no zero-point energy unless they say so. The slab is Hf60N60, with its lowest 60 atoms held, in a cell of 1.54 nm² by 27.5 Å, with a dipole correction. Its k-mesh is 2×2 shifted for structures and 3×3 shifted for energies, which are extrapolated from a Gaussian smearing of 0.2 eV. Each energy had a search for lower electronic states. rev-vdW-DF2's also tested for a magnet, and the other methods have spin only where it found one. Wavenumbers are with the slab held still, so by the reduced mass the stretch of a bond to one of its atoms is too low, by up to about half where that atom is much the lighter. Reactants and products are each at their lowest found, and apart, from runs that aren't among those timed here. Atoms count as bonded within 1.22 times the sum of their covalent radii plus 0.1 Å, and hollows of different stacking aren't told apart.", "search": "The learned potential PET-MAD began 36 scans and 80 guesses with the bonds half made, and refined the lowest. Another learned potential climbed from 32 copies of the lowest tops. A second search began from a low pose of Hf(NH3)Cp2Cl2* that DFT had relaxed. DFT tried 3 of the lowest paths, and a lower one may exist. Moves between sites and conformers are taken to be faster than the step. One calculator jumped between all these structures, which is the likely cause of any warning on its trajectory's energy.", "known_errors": ["Against 15 barriers of small molecules on Ru, Rh, Ir and NiAl, derived from measurements (three are those of functionals that match molecular beams, one of them RPBE), the mean absolute error was 0.41 eV (46% of the mean size) in rev-vdW-DF2, 0.50 (55%) in r²SCAN+rVV10, 0.35 (39%) in optB88-vdW and 0.16 (18%) in RPBE. On average rev-vdW-DF2 put the 7 from the gas 0.56 eV (77%) too low, the 5 splittings on the surface 0.29 eV (31%) too low and the 3 recombinations 0.28 eV (22%) too high. In rev-vdW-DF2, 29 differences between them of over 0.2 eV (0.87 on average) were 58% off, and 86% had the right sign. So rev-vdW-DF2 missed our pass mark (0.2 eV and 25%, with differences under 50% off and 85% right in sign). RPBE met it. Trends between faces are barely tested. No measured case had a halogen, a precursor or a large ligand, or was on Mo or a silicide.", "In all 26 whole reactions that were checked against tabulated enthalpies (of metal halides, carbonyls and RuO₄), all four methods put the way from the gaseous precursor to the film too far uphill, by a mean 1.6 to 1.9 eV a molecule (47% to 57% of the mean size). Their spread doesn't show this error, and how it's shared among the steps is unknown.", "A random 162 steps were searched again on PET-MAD alone, about three times as hard and from another seed. In rev-vdW-DF2 its top was over 0.1 eV lower (about 14% of a typical barrier) in 24, and that much higher in 11. Only 10 of the lower ones were converged saddles that lead to the products, and those were at most 0.5 eV lower.", "As a test of the program alone, VASP made r²SCAN+rVV10 single points on the same structures for 1099 steps of smaller fragments without spin. Its barriers differed from our DFT code's by a mean 0.004 eV (0.6% of their mean size), and by at most 0.03."], "outcome": "On the lowest proposed path DFT couldn't converge this step's saddle, so the barrier is only an estimate, which may be too high or too low. The top is no stationary point: DFT relaxed it with its reacting coordinates held where PET-MAD's path was highest, and with springs on any other bond within the adsorbate that was about to part. ", "reaction_energy_eV": {"r²SCAN+rVV10": -0.28, "optB88-vdW": -0.21, "RPBE": 0.87, "signs": "differ, but only by RPBE's"}, "in_rev-vdW-DF2": {"apart": {"Hf(NH3)Cp2Cl2*": "C to 1 Hf (×2); H to 1 Hf; Cl to 1 Hf", "Hf(HCl)(NH2)Cp2Cl*": "Hf to 4 Hf and 1 N; C to 1 Hf (×5); Cl to 1 Hf; N to 1 Hf"}, "at_the_top": {"bonds_to_the_slab_Å": {"Hf1–Hf(s)": [3.71], "C2–Hf(s)": [2.76], "C4–Hf(s)": [2.73], "C6–Hf(s)": [2.83], "C10–Hf(s)": [2.8], "Cl23–Hf(s)": [2.83], "N24–Hf(s)": [2.4]}, "own_bonds_Å": {"C2–C4": 1.43, "C4–C6": 1.41, "Hf1–C8": 2.25, "C6–C8": 1.46, "Hf1–H9": 1.95, "C8–H9": 1.28, "C2–C10": 1.41, "C8–C10": 1.45, "Hf1–C12": 2.49, "Hf1–C14": 2.49, "C12–C14": 1.42, "Hf1–C16": 2.49, "C14–C16": 1.42, "Hf1–C18": 2.5, "C16–C18": 1.42, "Hf1–C20": 2.51, "C12–C20": 1.43, "C18–C20": 1.42, "Hf1–Cl22": 2.44, "Hf1–Cl23": 3.03, "Hf1–N24": 2.32, "Cl23–H26": 1.5}, "bader_charge_e": -1.18, "bader_charges_e": {"Hf1": 2.02, "C2": -0.15, "C4": -0.17, "C6": -0.16, "C8": -0.36, "C10": -0.16, "C12": -0.14, "C14": -0.13, "C16": -0.15, "C18": -0.17, "C20": -0.18, "Cl22": -0.66, "Cl23": -0.55, "N24": -1.32}, "work_function_eV": {"clean": 2.87, "with_it": 3.41}, "d_band_centre_of_the_bonded_atoms_when_clean_eV": 1.44, "largest_move_of_a_slab_atom_Å": 0.16, "structure_Å": "Hf1 0.00 0.00 3.36; C2 -0.28 4.48 2.53; H3 0.06 5.51 2.61; C4 -1.65 4.06 2.52; H5 -2.52 4.71 2.65; C6 -1.67 2.65 2.66; H7 -2.58 2.08 2.85; C8 -0.31 2.16 2.82; H9 0.07 1.32 1.93; C10 0.52 3.33 2.68; H11 1.61 3.35 2.80; C12 1.99 1.02 4.44; H13 1.98 2.08 4.68; C14 1.56 -0.02 5.30; H15 1.12 0.10 6.28; C16 1.74 -1.25 4.62; H17 1.48 -2.24 4.99; C18 2.31 -0.97 3.34; H19 2.61 -1.72 2.61; C20 2.47 0.44 3.23; H21 2.94 0.96 2.40; Cl22 -1.56 -0.06 5.23; Cl23 -0.53 -2.91 2.70; N24 -2.02 -0.40 2.29; H25 -2.69 0.01 2.95; H26 -1.49 -1.77 2.81; H27 -2.57 -1.07 1.71; Hf(s) -1.58 0.21 0.01; Hf(s) 0.70 4.07 -0.02; Hf(s) -2.38 3.29 0.00; Hf(s) -0.82 -2.96 -0.11"}}, "doubts": ["Some of these results are doubtful; see the notes after them."], "notes_on_the_results": {"doubts": ["Hf(HCl)(NH2)Cp2Cl* has a ring that lies on the slab, and holds its Hf by only one carbon, so it's well on the way to splitting."]}, "run_times": ["a search for a fragment's poses with the learned potential PET-MAD (147 atoms): 1,487 s on 16 vCPUs (AMD EPYC).", "a search for a step's saddles with the learned potential PET-MAD, 2 runs (147 atoms): 5,854 to 8,100 s each on 16 vCPUs (AMD EPYC, Intel Xeon).", "rev-vdW-DF2 search for a saddle and its ends in our DFT code, with the learned potential PET-MAD choosing the steps, 2 runs (147 atoms): 6,702 to 8,766 s each on 16 vCPUs (AMD EPYC, Intel Xeon).", "rev-vdW-DF2 relaxation of a slab in our DFT code (120 atoms): 125 s on 16 vCPUs (AMD EPYC).", "a run of our DFT code that needed more memory, 2 runs (120 to 147 atoms): 266 to 345 s each on 16 vCPUs (AMD EPYC).", "rev-vdW-DF2 single point on a slab in our DFT code, with a search for lower electronic states, 2 runs (120 to 147 atoms): 815 to 1,102 s each on 32 vCPUs (Intel Xeon).", "r²SCAN+rVV10 single point on a slab in our DFT code, with a search for lower electronic states, 2 runs (120 to 147 atoms): 994 to 1,114 s each on 16 vCPUs (Intel Xeon).", "optB88-vdW single point on a slab in our DFT code, with a search for lower electronic states, 2 runs (120 to 147 atoms): 323 to 414 s each on 16 vCPUs (Intel Xeon).", "RPBE single point on a slab in our DFT code, with a search for lower electronic states, 2 runs (120 to 147 atoms): 226 to 468 s each on 16 vCPUs (Intel Xeon).", "rev-vdW-DF2 single point on a slab in our DFT code, with a search for lower electronic states (120 atoms): 122 s on 16 vCPUs (AMD EPYC).", "searches for saddles and their ends with a learned potential, and not DFT (147 atoms): 45 s on one shared H100.", "rev-vdW-DF2 relaxation of a held top in our DFT code, with the learned potential PET-MAD choosing the steps (147 atoms): 1,145 s on 16 vCPUs (Intel Xeon).", "rev-vdW-DF2 force constants of an adsorbate by finite differences in our DFT code, 5 runs (147 atoms): 1,196 to 7,073 s each on 16 vCPUs (AMD EPYC, Intel Xeon)."]}